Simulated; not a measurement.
{"formula": "K2N3", "space_group": "Fdd2", "property": "relaxed structure and formation energy", "method": {"name": "r²SCAN+rVV10", "program": "dft", "known_error": "On layered crystals in our tests, it missed measured formation enthalpies by 0.08 eV per atom and volumes by 1.9% on average. Its competing phases and elements may have used any of our builds. Put on one zero, their energies agreed within 0.13 meV per atom in nine of ten, but about one magnetic run in fifty ended in another state."}, "notes": ["A learned potential took the relaxation's first steps, and DFT finished it. No distortion of lower symmetry was looked for, except any that an order of spins or orbitals brings, so the crystal may be unstable against one.", "The hull is built from a list of measured and predicted phases of these elements, in the same method. Most of those were relaxed by a learned potential and then loosely by DFT, which in a few left the potential's cell as it was.", "The states at the Fermi level are averaged over about 0.1 eV.", "A label such as N1 counts that element's sites, in the structure's order.", "The formation energy is relative to bcc K and N₂ molecules.", "Our list of phases has no other structure of this formula, so none was compared.", "r²SCAN makes azides too stable beside N₂. In our tests without dispersion, 11 metal azides all came out below their measured formation enthalpies (Gray and Waddington, 1956, Proc. R. Soc. Lond. A 235, 106), by 0.5 to 1.1 eV for each N₃ group. So an azide can seem stable though the real one would release energy by giving off N₂."], "values": {"formation_energy_eV_per_atom": -0.123, "energy_above_hull_meV_per_atom": 115, "cohesive_energy_eV_per_atom": 3.37, "band_gap_eV": 0.0, "states_at_fermi_level_per_eV_per_atom": 0.19, "unenhanced_sommerfeld_coefficient_mJ_per_K2_per_mol_of_atoms": 0.44, "density_g_per_cm3": 1.2, "volume_Å3_per_atom": 33.32, "magnetic_order": "none", "dimensions_of_bonding": 2, "is_polar": true, "nearest_neighbours_Å": {"N–N": 1.18, "K–N": 2.8}, "neighbours": {"K": "3 N (1 at 2.80 and 2 at 2.82 Å) [KN₃, with angles of 79 and 97°; 3 more N at 3.51 to 3.56 Å]", "N1": "2 N at 1.18 Å (180° apart)", "N2": "1 N at 1.18 Å and 3 K (1 at 2.80 and 2 at 2.82 Å)"}, "lowest_mixture_of_other_formulas": [{"formula": "KN2", "space_group": "Immm", "share_of_atoms": 0.9, "formation_energy_eV_per_atom": -0.264, "structure_is_from": "Alexandria"}, {"formula": "K", "share_of_atoms": 0.1}], "energy_above_that_mixture_meV_per_atom": 115}, "structure": {"cell": {"a": 10.37, "b": 30.532, "c": 4.209}, "sites": [["K", "16b", 0.0443, 0.19, 0], ["N", "8a", 0, 0, 0.2499], ["N", "16b", 0.1112, 0.4924, 0.7499]], "relaxed_in": "r²SCAN+rVV10", "before_relaxation": {"source": "a calculated one from the Alexandria database", "space_group": "Fdd2", "cell": {"a": 10.607, "b": 30.323, "c": 4.334}, "sites": [["K", "16b", 0.045, 0.1894, 0], ["N", "8a", 0, 0, 0.2498], ["N", "16b", 0.1096, 0.492, 0.7499]]}}, "notes_on_the_results": {"notes": ["The strongest bonds, judged by their lengths, form layers, and the shortest contact between those is K–K at 4.86 Å.", "The relaxed crystal is itself among the listed phases, one from Alexandria.", "No moments survive from a start with parallel spins."]}, "run_times": {"relaxation_and_ground_state": ["The learned potential PET-MAD, first guess at the structure, which DFT may not use (10 atoms): 15 s on 4 vCPUs (AMD EPYC).", "r²SCAN+rVV10 single point, 2 runs (10 atoms): 11 s (120 k-points, light settings) and 97 s (36 k-points, spin-polarised) on 4 vCPUs (Intel Xeon).", "r²SCAN+rVV10 single point (10 atoms, 120 k-points, spin-polarised, light settings): 18 s on 16 vCPUs (Intel Xeon).", "r²SCAN+rVV10 relaxation, 2 runs (10 atoms): 23 s (288 k-points, 4 steps) and 27 s (120 k-points, 8 steps) on 16 vCPUs (Intel Xeon).", "r²SCAN+rVV10 single point with band energies (10 atoms, 160 k-points, bands at 176 k-points): 31 s on 16 vCPUs (Intel Xeon).", "Together these used 35 vCPU-minutes."]}}